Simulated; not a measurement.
{"formula": "Fe14GaAl", "space_group": "Cmmm", "property": "magnetocrystalline anisotropy and orbital moments", "method": {"name": "r²SCAN with spin–orbit coupling, in the projected form, by second variation, summed by tetrahedra, without the spins' canting", "program": "dft", "known_error": "On 20 ferromagnetic metals in our tests, given their measured structures and orders, it had the measured easy direction for 16 and the anisotropy constant within a factor of two for 10, but another order can reverse its sign. r²SCAN has no unique form for spins that can tilt. On 60 random magnets with small cells, in the DFT code but with smearing, older PAW data and coarser k-meshes, the spin–orbit part in its multicollinear form, which we trust less, differed from the projected form's by a median of 21%, and had the other sign for 6."}, "notes": ["The anisotropy field is 2K/M, the magnetic hardness is √(K/μ₀M²), and the bound on the energy product is for a coercivity as large as that field.", "The anisotropy is for 0 K, and includes the dipolar energy. We haven't tested the orbital moments against measurements.", "An element's sites are numbered as they come in the structure.", "The remaining notes are on the crystal's structure and ground state.", "r²SCAN puts the magnetic metals Cr, Fe and Co too low in energy beside many of their compounds, so one that has been made can seem unstable, most of all where that element is among its competing phases.", "r²SCAN can give a metal moments that are too large, or that the real one lacks, and can choose the wrong order."], "structure": {"cell": {"a": 5.925, "b": 8.041, "c": 8.019}, "sites": [["Fe", "2a", 0, 0, 0], ["Fe", "2b", 0.5, 0, 0], ["Fe", "4e", 0.25, 0.25, 0], ["Fe", "4f", 0.25, 0.25, 0.5], ["Fe", "8n", 0, 0.2482, 0.2544], ["Fe", "8o", 0.251, 0, 0.244], ["Ga", "2c", 0.5, 0, 0.5], ["Al", "2d", 0, 0, 0.5]], "relaxed_in": "r²SCAN", "starting_structure": "a calculated one from the Alexandria database"}, "values": {"anisotropy_constant_MJ_per_m3": 0.076, "anisotropy_energy_meV_per_magnetic_atom": 0.0065, "easy_axis": "c", "hard_axis": "b", "direction_is_clear_of_the_k_point_error": true, "anisotropy_field_T": 0.087, "magnetic_hardness_parameter": 0.14, "bound_on_the_energy_product_kJ_per_m3": 146, "spin_magnetisation_T": 2.19, "orbital_moments_μB": {"spins along c": {"Fe1": 0.047, "Fe2": 0.047, "Fe3": 0.05, "Fe4": 0.051, "Fe5": 0.048, "Fe6": 0.052, "Al": -0.002}, "spins along a": {"Fe1": 0.049, "Fe2": 0.049, "Fe3": 0.05, "Fe4": 0.072, "Fe5": 0.047, "Fe6": 0.055, "Al": -0.002}}}, "ground_state": {"method": "r²SCAN", "program": "dft", "energy_above_hull_meV_per_atom": 23, "magnetic_order": "ferromagnetic"}, "notes_on_the_results": {"notes": ["Spin–orbit coupling is added to the collinear state by second variation. In r²SCAN the spin moments within atomic spheres are Fe1 2.75, Fe2 2.74, Fe3 2.85, Fe4 2.55, Fe5 2.74, Fe6 2.72, Ga −0.12, Al −0.15 μB.", "The easiest direction is c. Spins along a cost 0.0065 meV per magnetic atom more, and along b, the hardest, 0.0338. The barrier between the first two is K = 0.076 MJ/m³, to within about 0.025 from the k-points and how they are summed.", "In meV per magnetic atom, the energy along a less that along c is made of +0.0121 from spin–orbit coupling in second variation with smearing, +0.0041 from removing the smearing and −0.0097 from the dipolar fields between the atoms (without a sample's shape). Half the change in each element's spin–orbit energy is Fe +0.0098, Ga +0.0022, Al +0.0000. That splits what two elements cause together equally between them, and would add up to the first part if second order were exact.", "Orbital moments are means over a site's atoms, projected on orthogonalised (Löwdin) atomic orbitals, in second variation, and positive where parallel to the atom's spin.", "The dipolar part is summed over the spin density of the run without spin–orbit coupling. It leaves out each atom's field on itself, taking an atom to be all the points that lie nearest to it. With touching spheres as the atoms, it would be −0.0094 meV per magnetic atom, in place of −0.0097.", "In its projected form, r²SCAN sees the spin density only along the direction that is being tested, so a tilt of the spins away from that direction has no exchange field. Symmetry lets the spins cant when they lie along some of these directions. The projected form leaves out the energy of that canting, which can exceed the whole anisotropy, and reverse its sign.", "The finest k-mesh has 2,048 points. The directions' energies are summed on it by tetrahedra, which have no smearing but converge more slowly with the k-mesh. The density, the spin and orbital moments and the elements' shares have a Gaussian smearing of 0.1 eV. The PAW data and the cutoff, of 561 eV, are the defaults of the DFT code."]}, "run_times": {"this_property": ["r²SCAN single point (16 atoms, 256 k-points, spin-polarised): 23 s on 8 vCPUs (Intel Xeon).", "NumPy and SciPy, dipolar sum over the spin density: 4 s on 8 vCPUs (Intel Xeon).", "r²SCAN single point with force-theorem magnetic anisotropy, continued from the converged state (16 atoms, 256 k-points, 2,048-point k-mesh for the non-self-consistent bands, spin-polarised): 7.1 min on 8 vCPUs (Intel Xeon).", "Together these used 60 vCPU-minutes."]}}